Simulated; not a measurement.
{"series": "CO2* → CO* + O* on Ru(10-15)", "what_changes": "the layer that covers the face", "about": "These values are gathered from the members' own records, and the series may have further members that aren't given here. A pair of members is compared in the methods that have both. The methods disagree on it if two put it in opposite orders, each by more than any stated margin, and it's otherwise too close to tell if one is within that margin. Signs are counted likewise. A percentage is null where the mean size is within the margin. Agreement between methods doesn't show that they're right.", "quantities": [{"quantity": "the top above the free molecule, in eV", "methods_and_checks": ["Plane-wave PAW DFT. rev-vdW-DF2 made the structures and vibrations, from starts that learned potentials proposed, and r²SCAN+rVV10, optB88-vdW and RPBE are single points on those structures. optB88-vdW is close kin to rev-vdW-DF2, so their agreement shows little. RPBE has no dispersion, so it binds large fragments too weakly, to the slab and to each other. A star marks what is adsorbed. Energies are electronic, with no zero-point energy unless they say so. PET-MAD ran with D3 dispersion. A covered cell keeps its whole layer, and no barrier to getting through that is counted. Against 15 barriers of small molecules on Ru, Rh, Ir and NiAl, derived from measurements (three are those of functionals that match molecular beams, one of them RPBE), the mean absolute error was 0.41 eV (46% of the mean size) in rev-vdW-DF2, 0.50 (55%) in r²SCAN+rVV10, 0.35 (39%) in optB88-vdW and 0.16 (18%) in RPBE. On average rev-vdW-DF2 put the 7 from the gas 0.56 eV (77%) too low, the 5 splittings on the surface 0.29 eV (31%) too low and the 3 recombinations 0.28 eV (22%) too high. In rev-vdW-DF2, 29 differences between them of over 0.2 eV (0.87 on average) were 58% off, and 86% had the right sign. So rev-vdW-DF2 missed our pass mark (0.2 eV and 25%, with differences under 50% off and 85% right in sign). RPBE met it. Trends between faces are barely tested. No measured case had a halogen, a precursor or a large ligand, or was on Mo or a silicide. That check is of clean faces. Among spectators only two values were checked, water's binding among O on Ru and CO's barrier to burning among O on Rh (with 0.44 of a layer, against the measured 0.5), and the mean absolute error was 0.18 eV (20% of the mean size) in rev-vdW-DF2, 0.33 (37%) in r²SCAN+rVV10, 0.18 (21%) in optB88-vdW and 0.27 (30%) in RPBE. These are too few for a pass."], "members": [{"member": "none", "rev-vdW-DF2": -0.65, "r²SCAN+rVV10": -0.86, "optB88-vdW": -0.59, "RPBE": 0.37}, {"member": "CO*, 12 in the cell, or 8.9 a nm²", "note": "Its own record lists doubts. ", "rev-vdW-DF2": 0.29, "r²SCAN+rVV10": 0.06, "optB88-vdW": 0.35, "RPBE": 1.72}, {"member": "O*, 12 in the cell, or 8.9 a nm²", "note": "Its own record lists doubts. ", "rev-vdW-DF2": 0.64, "r²SCAN+rVV10": 0.57, "optB88-vdW": 0.62, "RPBE": 1.54}], "agreement": {"margin": 0.05, "all methods but RPBE": {"on_each_member's_sign": {"agree": 3, "disagree": 0}, "on_each_pair's_order": {"agree": 3, "disagree": 0}}, "all methods": {"on_each_member's_sign": {"agree": 2, "disagree": 1}, "on_each_pair's_order": {"agree": 2, "disagree": 1}}, "r²SCAN+rVV10 against rev-vdW-DF2": {"on_each_member's_sign": {"agree": 3, "disagree": 0}, "on_each_pair's_order": {"agree": 3, "disagree": 0}, "mean_difference": -0.17, "mean_absolute_difference_as_percent_of_the_mean_size": 32.3, "mean_absolute_difference_in_changes_between_members_as_percent_of_their_mean_size": 12.4}, "optB88-vdW against rev-vdW-DF2": {"on_each_member's_sign": {"agree": 3, "disagree": 0}, "on_each_pair's_order": {"agree": 3, "disagree": 0}, "mean_difference": 0.0333, "mean_absolute_difference_as_percent_of_the_mean_size": 8.9, "mean_absolute_difference_in_changes_between_members_as_percent_of_their_mean_size": 6.2}, "RPBE against rev-vdW-DF2": {"on_each_member's_sign": {"agree": 2, "disagree": 1}, "on_each_pair's_order": {"agree": 2, "disagree": 1}, "mean_difference": 1.12, "mean_absolute_difference_as_percent_of_the_mean_size": 212.0, "mean_absolute_difference_in_changes_between_members_as_percent_of_their_mean_size": 41.1}}}]}